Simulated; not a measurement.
{"formula": "SrMg14MnO16", "space_group": "Pmmm", "property": "Bader charges", "method": {"name": "r²SCAN+U (U = 1.7 eV on Mn), with Bader's analysis of the density", "program": "our DFT code", "known_error": "In our tests on over 100 crystals, our DFT code's and VASP's mean charges of an element differed by 0.01 e in the median, and by about 0.3 e at most, in perchlorates, where our DFT code's match a calculation with all the electrons."}, "notes": ["Sites are numbered by element in the order of the structure's list, and are given only where an element's atoms differ by 0.05 e or more.", "A Bader charge is not an oxidation state: in a salt it's usually smaller, and in an alloy it also counts how the atoms share the space.", "Our own script averages the atoms' charges, and gives any maximum of the density on a bond between two like atoms of a non-metal or metalloid to those atoms.", "The remaining notes are on the crystal's structure and ground state.", "In our tests on oxides of divalent Mn or Ni, the gap in r²SCAN with a U was mostly too narrow, by up to 1.8 eV.", "r²SCAN+U can choose the wrong magnetic order, or give one to a crystal that really has none."], "values": {"mean_charges_e": {"Sr": 1.46, "Mg": 1.74, "Mn": 1.46, "O": -1.71}, "charges_of_unlike_sites_e": {"O1": -1.63, "O2": -1.74, "O3": -1.66, "O4": -1.74, "O5": -1.63, "O6": -1.74, "O7": -1.7, "O8": -1.71, "O9": -1.75}, "mean_basin_volumes_Å3": {"Sr": 12.9, "Mg": 4.7, "Mn": 9.0, "O": 14.6}}, "structure": {"cell": {"a": 4.357, "b": 8.599, "c": 8.591}, "sites": [["Sr", "1a", 0, 0, 0], ["Mg", "1c", 0, 0, 0.5], ["Mg", "1g", 0, 0.5, 0.5], ["Mg", "2o", 0.5, 0.2583, 0], ["Mg", "2p", 0.5, 0.2513, 0.5], ["Mg", "2s", 0.5, 0, 0.2598], ["Mg", "2t", 0.5, 0.5, 0.2534], ["Mg", "4u", 0, 0.255, 0.2573], ["Mn", "1e", 0, 0.5, 0], ["O", "1b", 0.5, 0, 0], ["O", "1d", 0.5, 0, 0.5], ["O", "1f", 0.5, 0.5, 0], ["O", "1h", 0.5, 0.5, 0.5], ["O", "2m", 0, 0.2662, 0], ["O", "2n", 0, 0.2531, 0.5], ["O", "2q", 0, 0, 0.2722], ["O", "2r", 0, 0.5, 0.2625], ["O", "4v", 0.5, 0.2505, 0.2501]], "relaxed_in": "r²SCAN+U (U = 1.7 eV on Mn)", "starting_structure": "a calculated one from the Materials Project"}, "ground_state": {"method": "r²SCAN+U", "program": "our DFT code", "energy_above_hull_meV_per_atom": 111, "magnetic_order": "antiferromagnetic"}, "run_times": {"this_property": ["Our DFT code, r²SCAN+U single point with Bader charges (64 atoms, 81 k-points, spin-polarised): 69 s on 16 vCPUs (AMD EPYC)."]}}